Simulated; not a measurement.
{"defect": "a vacancy of O", "place": "3.8 Å from the electrode's outer plane at interface 2, in the orthorhombic Hf₀.₅Zr₀.₅O₂", "stack": "orthorhombic Hf₀.₅Zr₀.₅O₂ between TiN(111) electrodes with 5.6 more O per nm²", "series": ["A vacancy of O (3-fold in the interior), in a stack of orthorhombic Hf₀.₅Zr₀.₅O₂ between TiN(111) electrodes with 5.6 more O per nm², by its depth"], "model": "The clean cell has 374 atoms and an area of 160 Å², with sides of 15.2 and 10.5 Å. It repeats the electrode and the oxide with no vacuum, so it's a shorted capacitor with two interfaces, whose outer planes of metal are 18.1 Å apart. The electrode is 7 atomic planes of rock-salt TiN(111), ending in Ti. It's strained by +1.6% and +1.3% in the plane, to fit the oxide, which has r²SCAN's lattice. The oxide has 9 O atoms beyond its formula for each interface. Its interior is polarised across the layers, from interface 2 towards interface 1, and its planes of Hf and Zr alternate. From interface 1 to 2, its planes of 12 cations have 20, 24, 25, 24, 24, 24 and 21 O atoms before, between and after them. The oxide's first layer at interface 1 is polarised the other way, which makes a head-to-head wall about 5 Å in, with an extra O atom. The learned potential PET-MAD annealed its faces from 2200 K, with springs that kept the electrode whole and the layers from mixing. r²SCAN took the lowest of 3 such stacks, tried 14 local disturbances on it (none of the last round lowered it by over 0.06 eV), and relaxed its atoms and period. It is one model, and a real interface has many structures. The Zr atoms at the head-to-head wall can trap electrons, which then count in the charge state of a defect beside them.", "method": "Plane-wave PAW DFT, with waves that fade out about a cutoff of 510 eV and end at 561, a shifted 2×2×1 k-mesh and 0.2 eV of Gaussian smearing, extrapolated to none. The meta-GGA r²SCAN and the screened hybrid HSE06 each relaxed all the atoms, and the meta-GGA LAK is a single point on r²SCAN's structures. Each functional's last run had a search for lower electronic states, and a free spin unless a note says otherwise. A hybrid gives the oxide the widest gap of these, and is the least suited to the metal. The learned potential PET-MAD relaxed 8 starts at this site. r²SCAN relaxed 2 of the resulting forms and the unrelaxed site, and then the lowest with its ions moved as for a higher and a lower charge. HSE06 began from r²SCAN's lowest, from any near rival of another charge, from the unrelaxed site, and with those moves if a level lay near the Fermi level. Before r²SCAN's lowest form was chosen, another learned potential relaxed 64 distortions of the best so far, which gave no new form to try. The lattice is the clean stack's. Every formation energy includes r²SCAN's step to a 4×4×1 mesh, which is −0.00 eV. The oxide's band edges are its bulk's in the same functional, lined up by the potential at its inner atoms. The cell is neutral, so any charge on the defect comes from the electrodes, whose Fermi level sets it. Every value is for this cell's 6.3 × 10¹³ defects per cm², with no correction to a lone defect. Inside the oxide that density favours smaller charges, lowers a positive defect's levels and raises a negative one's. No value has vibrations or temperature.", "known_errors": "Against 10 measured barriers for electrons, in stacks with stoichiometric interfaces, HSE06 was 1.34 eV off on average (42% of their size), mostly too low. That failed our check, as it did no better between like cases than predicting no change. Against 8 measured barriers for electrons, in stacks with oxidised interfaces, HSE06 was 0.80 eV off on average (25% of their size), mostly too low. That failed our check, as it did no better between like cases than predicting no change. A defect's shift of the barrier had the measured sign in 9 of 9 cases in HSE06, as a median over sites, though 7 of those medians were under 0.1 eV. No formation energy or size of a shift was checked. Where this model's barriers differ from a real gate's, a defect inside the oxide can take another charge there, and its energy differs by about its charge times that. In r²SCAN, doubling the cell's area (at one k-point) lowered the formation energies of charged defects inside the oxide by 0.07 to 0.21 eV in HfO₂ (four cases, averaging 3.5% of their mean size) and by 0.4 to 0.5 eV in SiO₂ (three, 23%). It moved two in amorphous Al₂O₃ by −0.1 and +0.7 eV, the second of which had rebuilt the small cell's glass, and two at an interface by up to 0.06 eV. A harder search, from other random starts, agreed within 0.02 eV in 22 of 23 sampled cases, and lowered one O vacancy in a glass by 1.4 eV (23%). Both used only PET-MAD. Further starts from another learned potential lowered 5 of 50 cases by over 0.1 eV, by a median of 0.4 eV (19%) and up to 4.8, and the method says whether this case had those. No search annealed, so a lower form can still be missed, above all in a glass.", "notes": ["In LAK and r²SCAN the oxide's inner atoms hold a little charge at the Fermi level, in the tails of the electrode's states or in states of their own.", "The clean oxide has filled states of its own in its gap, 1.1 eV under the Fermi level in r²SCAN.", "With a free spin HSE06 makes a false magnet of this electrode (0.19 μB on its average atom), which its values here include."], "conventions": "A formation energy exchanges atoms with O₂ molecules. Edges and peaks count from the Fermi level, and the near atoms' places from the defect, with z rising through the oxide from interface 1 to 2. The barrier runs from the Fermi level to the oxide's conduction edge, and HSE06's is for its own relaxed stack. The bands' shift fades towards a far electrode because the two are shorted. The barrier's shift follows that of the bands back to the nearer interface, and a positive one raises the electrode's effective work function. A peak is one in the density of Kohn–Sham states on the oxide's atoms near the defect, between −5 and +2.8 eV, and isn't a charge transition level. An orbital of both spins that lay wholly on those atoms would count as two states. The energy of moving this site's O atom elsewhere is the vacancy's formation energy plus that of the O in its new place, in a separate cell with r²SCAN's structure, so the two don't interact. A negative scavenging energy means that the electrode's interior would take it. An O that is added at the interface often takes another's site and pushes that one along it or into the oxide, so its energy depends on this model's structure.", "the_site_in_the_clean_stack_in_r²SCAN": [{"atom": "O328", "bonds_angstrom": ["Zr 2.01", "Hf 2.07", "Zr 2.12"], "bader_charge": -1.31}], "formation_energy_eV": {"HSE06": 5.9, "LAK": 5.96, "r²SCAN": 6.1}, "scavenging_energies_eV": {"between the electrode's inner atoms": {"HSE06": 6.98, "LAK": 7.43, "r²SCAN": 7.23}, "in a vacancy of N that the electrode already has": {"HSE06": 1.45, "LAK": 1.12, "r²SCAN": 1.17}}, "moving_its_O_to_the_nearer_interface_eV": {"HSE06": 2.05, "LAK": 2.23, "r²SCAN": 2.27}, "electron_barrier_of_the_clean_interface_eV": {"HSE06": 1.03, "LAK": 0.74, "r²SCAN": 0.75}, "shift_of_that_barrier_eV": {"HSE06": 0.03, "LAK": 0.02, "r²SCAN": 0.02}, "agreement_of_the_functionals": {"formation_energy": "the same sign in all, with a spread of 0.20 eV, or 3% of its mean size", "shift_of_the_barrier": "within 0.02 eV of zero in some, with a spread of 0.01 eV"}, "relaxed_structure": {"HSE06": {"bonds_angstrom": {"Zr340": {"O349": 2.1, "O317": 2.11, "O327": 2.11, "O314": 2.22, "O366": 2.23}, "Hf304": {"O292": 2.04, "O284": 2.11, "O318": 2.15, "O291": 2.16, "O320": 2.2, "O281": 2.26}, "Zr339": {"O325": 2.06, "O320": 2.08, "O351": 2.14, "O356": 2.19, "O366": 2.2, "O316": 2.42}}, "distances_across_the_vacancy_angstrom": {"Hf304–Zr339": {"now": 3.42, "clean": 3.46}, "Zr340–Zr339": {"now": 3.41, "clean": 3.52}, "Zr340–Hf304": {"now": 3.53, "clean": 3.69}}, "largest_move_of_a_host_atom_angstrom": {"within 5 Å": 0.12, "beyond": 0.04}, "near_atoms_angstrom": {"Zr340": [-1.48, 0.84, 0.85], "Hf304": [1.05, 0.68, -1.6], "Zr339": [0.95, -1.54, 1.01], "O320": [2.26, -0.66, -0.34], "O366": [-0.5, -0.53, 2.32], "O291": [0.0, -1.04, -2.39], "O327": [-0.53, 2.56, 0.1], "O325": [-0.59, -2.61, 0.14], "O317": [-2.61, -0.6, -0.21], "O318": [2.08, 1.96, -0.21], "O292": [-0.61, 1.58, -2.38], "Hf302": [-1.63, -1.94, -1.54], "O356": [2.29, -0.41, 2.32], "O353": [1.02, 2.21, 2.49], "O314": [-3.01, 2.02, -0.25], "Zr344": [3.46, 0.87, 0.88], "O284": [2.39, -0.34, -2.87], "O349": [-1.96, 1.95, 2.57], "O316": [2.07, -3.28, -0.25], "O351": [1.01, -3.09, 2.49], "O281": [2.05, 2.28, -2.83]}}, "r²SCAN": {"bonds_angstrom": {"Zr340": {"O349": 2.11, "O317": 2.11, "O327": 2.13, "O366": 2.23, "O314": 2.23}, "Hf304": {"O292": 2.04, "O284": 2.11, "O318": 2.15, "O291": 2.16, "O320": 2.21, "O281": 2.25}, "Zr339": {"O325": 2.06, "O320": 2.09, "O351": 2.16, "O356": 2.22, "O366": 2.24, "O316": 2.38}}, "distances_across_the_vacancy_angstrom": {"Hf304–Zr339": {"now": 3.43, "clean": 3.45}, "Zr340–Zr339": {"now": 3.41, "clean": 3.53}, "Zr340–Hf304": {"now": 3.53, "clean": 3.7}}, "largest_move_of_a_host_atom_angstrom": {"within 5 Å": 0.12, "beyond": 0.03}}}, "electrons": {"HSE06": {"oxide_edges_nearest_the_defect_in_the_clean_stack_eV": {"valence": -4.6, "conduction": 0.96}, "those_edges_as_the_layer_of_defects_shifts_them_eV": {"valence": -4.6, "conduction": 0.97}, "peaks_that_it_adds_in_that_gap": [{"eV": -1.56, "state": "filled", "states_on_the_near_atoms": 1.5, "mostly_on": ["Zr340", "Zr339", "Hf304"]}, {"eV": 0.88, "state": "empty", "states_on_the_near_atoms": 1.1, "mostly_on": ["Zr340", "Zr339"]}], "bader_electrons_gained_by_the_electrode": -0.01, "bader_charges": {"Zr340": 2.08, "Hf304": 2.5, "Zr339": 2.42}, "their_changes_from_the_clean_stack": {"Zr340": -0.62, "Hf304": -0.28, "Zr339": -0.3}, "spin_on_the_near_atoms_muB": 0.02, "shift_of_the_oxide's_bands_eV_by_distance_from_that_interface": {"4 Å": 0.0, "7 Å": 0.02, "10 Å": 0.01, "12 Å": 0.01, "15 Å": 0.01}}, "LAK": {"oxide_edges_nearest_the_defect_in_the_clean_stack_eV": {"valence": -3.91, "conduction": 0.67}, "those_edges_as_the_layer_of_defects_shifts_them_eV": {"valence": -3.91, "conduction": 0.67}, "peaks_that_it_adds_in_that_gap": [{"eV": -1.35, "state": "filled", "states_on_the_near_atoms": 1.6, "mostly_on": ["Zr340", "Zr339", "Hf304"]}, {"eV": 0.49, "state": "empty", "states_on_the_near_atoms": 0.8, "mostly_on": ["Zr340", "Zr339"]}], "bader_electrons_gained_by_the_electrode": -0.01, "bader_charges": {"Zr340": 2.03, "Hf304": 2.5, "Zr339": 2.39}, "their_changes_from_the_clean_stack": {"Zr340": -0.64, "Hf304": -0.28, "Zr339": -0.31}, "spin_on_the_near_atoms_muB": 0.0, "shift_of_the_oxide's_bands_eV_by_distance_from_that_interface": {"4 Å": 0.0, "7 Å": 0.01, "10 Å": 0.01, "12 Å": 0.0, "15 Å": 0.0}}, "r²SCAN": {"oxide_edges_nearest_the_defect_in_the_clean_stack_eV": {"valence": -3.78, "conduction": 0.67}, "those_edges_as_the_layer_of_defects_shifts_them_eV": {"valence": -3.78, "conduction": 0.67}, "peaks_that_it_adds_in_that_gap": [{"eV": -1.18, "state": "filled", "states_on_the_near_atoms": 1.6, "mostly_on": ["Zr340", "Zr339", "Hf304"]}, {"eV": 0.51, "state": "empty", "states_on_the_near_atoms": 0.9, "mostly_on": ["Zr340", "Zr339"]}], "bader_electrons_gained_by_the_electrode": 0.0, "bader_charges": {"Zr340": 2.05, "Hf304": 2.44, "Zr339": 2.35}, "their_changes_from_the_clean_stack": {"Zr340": -0.58, "Hf304": -0.29, "Zr339": -0.32}, "spin_on_the_near_atoms_muB": 0.0, "shift_of_the_oxide's_bands_eV_by_distance_from_that_interface": {"4 Å": 0.0, "7 Å": 0.01, "10 Å": 0.01, "12 Å": 0.0, "15 Å": 0.0}}}, "run_times": ["search of the defect's forms with the learned potential PET-MAD, 5 runs (373 to 375 atoms): 249 to 736 s each on 16 vCPUs (AMD EPYC, Intel Xeon).", "relaxation with r²SCAN, 18 runs (373 to 375 atoms): 123 to 2,164 s each on 32 vCPUs (AMD EPYC, Intel Xeon).", "single point with r²SCAN, 12 runs (373 to 375 atoms): 703 to 1,711 s each on 32 vCPUs (AMD EPYC, Intel Xeon).", "relaxations with a learned potential, and not DFT, 5 runs (373 to 375 atoms): 10 to 14 s each on one shared H100.", "single point with HSE06, 7 runs (373 to 375 atoms): 131 to 2,319 s each on one H200.", "relaxation with HSE06, 5 runs (373 to 374 atoms): 245 to 435 s each on one H200.", "single point with LAK, 6 runs (373 to 375 atoms): 1,066 to 2,050 s each on 32 vCPUs (AMD EPYC).", "survey of an interstitial's places with the learned potential PET-MAD, 2 runs (375 atoms): 207 to 281 s each on 16 vCPUs (AMD EPYC, Intel Xeon).", "single point with PBEsol, 5 runs (373 to 375 atoms): 508 to 1,277 s each on 32 vCPUs (AMD EPYC).", "single point with HSE06, 2 runs (373 to 374 atoms): 145 to 151 s each on one H100."]}